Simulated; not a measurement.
{"formula": "HfTaTc2", "space_group": "Fm-3m", "property": "relaxed structure and formation energy", "method": {"name": "r²SCAN", "program": "dft", "known_error": "On alloys and other crystals with few anions or none in our tests, it missed measured formation enthalpies by 0.05 eV per atom and volumes by 1.5% on average. Its competing phases and elements may have used any of our builds. Put on one zero, their energies agreed within 0.13 meV per atom in nine of ten, but about one magnetic run in fifty ended in another state."}, "notes": ["A learned potential took the relaxation's first steps, and DFT finished it. No distortion of lower symmetry was looked for, except any that an order of spins or orbitals brings, so the crystal may be unstable against one.", "The values with spin–orbit coupling rest on a further run, with no atom moved. All the others leave it out.", "The hull is built from a list of measured and predicted phases of these elements, in the same method. Most of those were relaxed by a learned potential and then loosely by DFT, which in a few left the potential's cell as it was.", "In our tests the cohesive energies of 22 transition metals missed by 0.4 eV per atom on average, and a compound carries its elements' errors in proportion.", "The density takes Tc's mass number as 98.", "The states at the Fermi level are averaged over about 0.1 eV.", "The formation energy is relative to hcp Hf, bcc Ta and hcp Tc.", "The relaxed crystal is itself among the listed phases, one from the Materials Project.", "Technetium has no stable isotope, so this crystal is radioactive."], "caution": "Some of these results are doubtful; see the notes after them.", "values": {"formation_energy_eV_per_atom": -0.557, "energy_above_hull_meV_per_atom": 6, "cohesive_energy_eV_per_atom": 7.27, "band_gap_eV": 0.0, "states_at_fermi_level_per_eV_per_atom": 0.78, "unenhanced_sommerfeld_coefficient_mJ_per_K2_per_mol_of_atoms": 1.84, "density_g_per_cm3": 13.98, "volume_Å3_per_atom": 16.48, "magnetic_order": "none", "formation_energy_with_spin_orbit_eV_per_atom": -0.565, "band_gap_with_spin_orbit_eV": 0.0, "states_at_fermi_level_with_spin_orbit_per_eV_per_atom": 0.76, "dimensions_of_bonding": 3, "is_polar": false, "nearest_neighbours_Å": {"Hf–Tc": 2.78, "Ta–Tc": 2.78}, "neighbours": {"Hf": "8 Tc at 2.78 Å and 6 Ta at 3.21 Å", "Ta": "8 Tc at 2.78 Å and 6 Hf at 3.21 Å", "Tc": "4 Ta at 2.78 Å, 4 Hf at 2.78 Å and 6 Tc at 3.21 Å"}, "lowest_mixture_of_other_formulas": [{"formula": "Hf2TaTc3", "space_group": "P4/mmm", "share_of_atoms": 0.5, "formation_energy_eV_per_atom": -0.542, "structure_is_from": "Alexandria"}, {"formula": "HfTa2Tc3", "space_group": "P4/mmm", "share_of_atoms": 0.5, "formation_energy_eV_per_atom": -0.576, "structure_is_from": "OQMD"}], "energy_above_that_mixture_meV_per_atom": 2}, "structure": {"cell": {"a": 6.413}, "sites": [["Hf", "4a", 0, 0, 0], ["Ta", "4b", 0.5, 0.5, 0.5], ["Tc", "8c", 0.25, 0.25, 0.25]], "relaxed_in": "r²SCAN", "before_relaxation": {"source": "a calculated one from the Materials Project", "space_group": "Fm-3m", "cell": {"a": 6.413}, "sites": [["Hf", "4a", 0, 0, 0], ["Ta", "4b", 0.5, 0.5, 0.5], ["Tc", "8c", 0.25, 0.25, 0.25]]}}, "notes_on_the_results": {"notes": ["The crystal lies 6 meV per atom above another structure of this formula, one from OQMD in space group P4/mmm. That structure has a formation energy of −0.563 eV per atom and 16.5 Å³ per atom, and is listed with 4 atoms in its primitive cell. On its own mesh of k-points, that structure's gap is zero in r²SCAN.", "No lower state came from starting with parallel or opposed spins."]}, "run_times": {"relaxation_and_ground_state": ["The learned potential PET-MAD, first guess at the structure, which DFT may not use (4 atoms): 20 s on 4 vCPUs (AMD EPYC).", "r²SCAN single point, 15 runs: from 4 s (4 atoms, 8×8×8 k-mesh, light settings) to 18 s (8 atoms, 256 k-points, spin-polarised, light settings) on 4 vCPUs, summing to 2.2 min.", "r²SCAN relaxation, 2 runs (4 atoms, 4 steps): 7 s (8×8×8 k-mesh) and 15 s (15×15×15 k-mesh) on 4 vCPUs (Intel Xeon 6975P-C).", "r²SCAN single point with band energies (4 atoms, 9×9×9 k-mesh, bands at 132 k-points): 9 s on 4 vCPUs (Intel Xeon 6975P-C).", "r²SCAN single point with density of states (4 atoms, 13×13×13 k-mesh): 14 s on 4 vCPUs (Intel Xeon Platinum 8259CL).", "r²SCAN+SOC single point with density of states (4 atoms, 13×13×13 k-mesh): 16 s on 4 vCPUs (Intel Xeon 6975P-C).", "Together these used 14 vCPU-minutes."]}}